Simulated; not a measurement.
{"formula": "NaEuAsS4", "space_group": "Ama2", "property": "electronic permittivity and Born charges", "method": {"name": "HSE06 perturbation theory, with the ions held, on the structure from r²SCAN, in its magnetic order", "program": "dft", "known_error": "In our tests of HSE06 on 15 magnetic insulators, beside four in which it gave no value or didn't finish, the electronic permittivity was typically 6% from the measured one, and no crystal's mean error was much over 10%, except in two compounds of Eu, whose values were 20 and 51% too high."}, "notes": ["The indices and the reflectance, at normal incidence, hold well below the gap and above the vibrations, and the polarisability is by Clausius and Mossotti's relation. A single permittivity is a mean over directions, and the single index and the reflectance follow from the mean electronic permittivity. The principal indices are listed lowest first, and the birefringence is their spread.", "Tensors have x along a and y in the plane of a and b, and a Born tensor is that of the atom at its site's listed position, with a row for each direction of the field. An element's sites are numbered in the structure's order.", "The structure's stability wasn't tested in HSE06.", "The remaining notes are on the crystal's structure and ground state.", "r²SCAN can make the volume of a compound of divalent Eu 5% too small.", "r²SCAN puts europium's filled 4f states too high, so the real gap may be much wider than r²SCAN's.", "r²SCAN can choose the wrong magnetic order, or give one to a crystal that really has none."], "caution": "Some of these results are doubtful; see the notes after them.", "values": {"electronic_permittivity": 4.96, "refractive_index": 2.23, "principal_refractive_indices": [2.217, 2.217, 2.249], "birefringence": 0.032, "reflectance_below_the_gap": 0.145, "electronic_polarisability_Å3_per_formula_unit": 22.9, "electronic_permittivity_tensor": [[5.06, 0, 0], [0, 4.91, 0], [0, 0, 4.92]], "born_charges_e": [{"site": "Na", "mean": 1.18, "tensor": [[1.06, 0, 0], [0, 1.08, -0.1], [0, 0.06, 1.39]]}, {"site": "Eu", "mean": 2.49, "tensor": [[2.78, 0.34, 0], [0.07, 2.57, 0], [0, 0, 2.13]]}, {"site": "As", "mean": 2.69, "tensor": [[2.73, 0, 0], [0, 2.71, 0], [0, 0.6, 2.64]]}, {"site": "S1", "mean": -1.71, "tensor": [[-1.71, 0, 0], [0, -1.85, -0.13], [0, -0.22, -1.56]]}, {"site": "S2", "mean": -1.45, "tensor": [[-1.43, 0, 0], [0, -1.53, -0.26], [0, -0.3, -1.38]]}, {"site": "S3", "mean": -1.6, "tensor": [[-1.71, -0.11, -0.38], [-0.05, -1.49, 0.31], [-0.29, 0.17, -1.61]]}]}, "structure": {"cell": {"a": 9.979, "b": 9.964, "c": 6.784}, "sites": [["Na", "4b", 0.25, 0.1871, 0], ["Eu", "4a", 0, 0, 0.449], ["As", "4b", 0.25, 0.2836, 0.4741], ["S", "4b", 0.25, 0.0892, 0.6277], ["S", "4b", 0.25, 0.4353, 0.7102], ["S", "8c", 0.0688, 0.2847, 0.2927]], "relaxed_in": "r²SCAN", "starting_structure": "a measured one from the Crystallography Open Database"}, "ground_state": {"method": "r²SCAN", "program": "dft", "energy_above_hull_meV_per_atom": 14, "magnetic_order": "antiferromagnetic"}, "notes_on_the_results": {"notes": ["Where the gap without exact exchange is narrow or closed, as it is here, HSE06's electronic permittivity can be far off."]}, "run_times": {"this_property": ["HSE06 single point (28 atoms, 16 k-points, spin-polarised): 1.7 min on 16 vCPUs (AMD EPYC).", "HSE06 DFPT permittivity and Born charges with their ground state (28 atoms, 16 k-points, further k-points of its own for the field's response, spin-polarised): 26 min on 32 vCPUs (AMD EPYC).", "Together these used 14 vCPU-hours."]}}